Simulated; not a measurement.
{"formula": "Co4Nb2O9", "space_group": "P-3c1", "property": "the electronic and static permittivities, Born charges and optical vibrations at Γ", "method": {"name": "the dielectric response, starting from the crystal as relaxed in HSEsol", "program": "our DFT code", "as_run": ["Our DFT code calculated the response to a field and the vibrations at Γ by perturbation theory in HSEsol, for the relaxed crystal, in its magnetic order. The force constants come from a coarser k-mesh than usual, on which soft polar vibrations come out too soft."], "in_general": "Perturbation theory gives the electronic permittivity and, except in most magnets, the Born charges. Where it can't take the ground state's functional, another stands in. Harmonic vibrations give the ions' part. Against measurements, r²SCAN's electronic permittivity was typically 5% off (HSE06's 2%), at worst 31% high or 66% low, and the top frequency 3%. Across 120 crystals, r²SCAN's static permittivity was typically 4% off below 20, and 21% above. Our DFT code gives the electrons' response and force constants. A repeat uses VASP. Our own scripts take slopes where runs give only forces or Berry phases, impose symmetry and sum rules, find the modes, and apply Gonze and Lee's formulas."}, "caution": "Some of these results are doubtful; see the notes after them.", "structure": {"cell": {"a": 5.115, "c": 13.961}, "sites": [["Co", "4d", "1/3", "2/3", 0.0154], ["Co", "4d", "1/3", "2/3", 0.3068], ["Nb", "4c", 0, 0, 0.1418], ["O", "6f", 0.2881, 0, 0.25], ["O", "12g", 0.0232, 0.3432, 0.9158]], "relaxed_in": "HSEsol", "starting_structure": "a measured one from the Crystallography Open Database"}, "values": {"electronic_permittivity": null, "static_permittivity": null, "refractive_index": null, "birefringence": null, "lowest_optical_vibration_at_Γ_in_cm⁻¹": null, "highest_vibration_at_Γ_without_the_longitudinal_shift_in_cm⁻¹": null, "highest_vibration_at_Γ_with_the_longitudinal_shift_in_cm⁻¹": null}, "notes_on_the_results": {"notes": ["Our DFT code calculated the response to a field and the vibrations at Γ by perturbation theory in HSEsol, for the relaxed crystal, in its magnetic order. The force constants come from a coarser k-mesh than usual, on which soft polar vibrations come out too soft.", "This tool's values are printed only as calculated, and are too unsure to count as results. It has a soft vibration that may be polar, which may need a finer k-mesh than is used for a cell of this size.", "Electronic permittivity ε∞, with the ions held: 5.11 in the plane of a and b and 4.70 along c, with a mean of 4.97. Well below the gap and above the vibrations, the mean gives a refractive index of 2.230, and the birefringence is 0.092, with the lower index for a field along c.", "Born charges in e, as means over directions: Co1 +2.50, Co2 +2.16 (principal values +1.90, +2.29 and +2.29), Nb +6.28, O1 −2.46 (principal values −3.06, −2.76 and −1.57), O2 −2.41 (principal values −4.08, −1.80 and −1.35).", "Static permittivity, with the ions free and the cell held: 17.1 in the plane of a and b and 19.0 along c, with a mean of 17.7. Of the 12.7 that the ions add to the mean, 3.10 comes from the vibration at 262 cm⁻¹ (kinetic energy 75% O and 23% Nb), 1.58 from that at 260 cm⁻¹ (67% O and 29% Co) and 1.20 from that at 383 cm⁻¹ (87% O and 11% Co). The lowest vibration that adds 0.1 or more is at 55 cm⁻¹ (41% Nb, 38% Co and 21% O), and adds 0.80. The polar vibrations' mean frequency, weighted by what each adds and taken over inverse squares, is 176 cm⁻¹.", "Optical vibrations at Γ, without the longitudinal shift, run from 55 to 814 cm⁻¹, and number 87. The lowest one's kinetic energy is 41% Nb, 38% Co and 21% O, and the highest one's 95% O. With the field that a long polar wave brings, the polar vibrations reach 794 cm⁻¹ at most, so the highest frequency is still the 814 of one that isn't polar."], "on_the_method": {"caveats": ["This tool's values are printed only as calculated, and are too unsure to count as results. It has a soft vibration that may be polar, which may need a finer k-mesh than is used for a cell of this size."]}}, "run_times": {"this_calculation": ["Our DFT code, HSEsol DFPT Γ-point phonons with their ground state (30 atoms, 36 k-points, spin-polarised): 4.6 h on 32 vCPUs (Intel Xeon).", "Our DFT code, HSEsol single point (30 atoms, 36 k-points, spin-polarised): 7.8 min on 16 vCPUs (AMD EPYC).", "Our DFT code, HSEsol DFPT permittivity and Born charges with their ground state (30 atoms, 36 k-points, spin-polarised): 59 min on 32 vCPUs (Intel Xeon).", "Together these used 181 vCPU-hours."]}}